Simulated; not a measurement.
{"formula": "AgGa", "space_group": "R-3m", "property": "electric field gradients and quadrupole couplings", "method": {"name": "r²SCAN", "program": "dft", "known_error": "In our tests on 74 crystals, 83 quadrupole couplings of various elements lay typically 10% from the measured ones, and within 25% four times in five, though small ones can be far off."}, "notes": ["The gradients are for atoms at rest. Vzz is the tensor's principal value of largest size. A coupling is the size of eQVzz/h, for the isotope's tabulated quadrupole moment Q (Stone, IAEA, INDC(NDS)-0833, 2021)."], "caution": "Some of these results are doubtful; see the notes after them.", "values": {"sites": {"Ag": {"Vzz_1e21_V_per_m2": -1.05, "asymmetry": 0.0}, "Ga": {"Vzz_1e21_V_per_m2": -4.17, "asymmetry": 0.0, "Vzz_axis": "along c", "isotope": "69Ga", "quadrupole_coupling_size_MHz": 17.2, "highest_NQR_line_MHz": 8.62}}}, "structure": {"cell": {"a": 2.979, "c": 26.693}, "sites": [["Ag", "6c", 0, 0, 0.1231], ["Ga", "6c", 0, 0, 0.3745]], "relaxed_in": "r²SCAN", "starting_structure": "a guess, made by putting other elements into another crystal's structure, and relaxing or resizing it with learned potentials"}, "ground_state": {"method": "r²SCAN", "program": "dft", "energy_above_hull_meV_per_atom": 43, "magnetic_order": "none"}, "notes_on_the_results": {"notes": ["By Löwdin's projections, Ga's p orbital along the axis of Vzz holds 0.80 electrons, and the two across it 0.63 each on average. These counts move charge from anions to cations, so they compare only between sites with like neighbours, and to about 0.03 electron. In our tests an imbalance of under 0.2 electron followed the gradient poorly.", "At Ag, a coarser mesh of k-points may change the gradient by up to a quarter, or by 0.04 × 10²¹ V/m² where it is small.", "The remaining notes are on the crystal's structure and ground state.", "Another structure of this formula, one built by analogy with a form of AuGa, in space group Pnma, lies 16 meV per atom below the crystal."]}, "run_times": {"this_property": ["r²SCAN single point with electric field gradients (4 atoms, 16,000 k-points): 25 s on 16 vCPUs (Intel Xeon).", "r²SCAN single point with electric field gradients (4 atoms, 6,272 k-points): 38 s on 4 vCPUs (Intel Xeon).", "r²SCAN single point (4 atoms, 3,456 k-points): 31 s on 4 vCPUs (Intel Xeon).", "Together these used 11 vCPU-minutes."]}}